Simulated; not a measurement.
{"formula": "Ir6Ga3Sn2B2", "space_group": "P-62m", "property": "plasma frequency and Fermi velocity", "method": {"name": "r²SCAN", "program": "The DFT code and BoltzTraP2 26.3.1", "known_error": "In our tests on 28 metals, its plasma frequencies missed the measured ones by 13% in the median and were mostly too high, most of all in the magnets Fe and FeSn, at 1.7 and 2.6 times the measured."}, "notes": ["BoltzTraP2 interpolated the bands from 624 irreducible k-points. The sums over the Fermi surface are at 300 K, without spin–orbit coupling. The plasma frequency is Drude's, unscreened. All electrons are taken to have one mean free path λ, which isn't calculated. Correlations that make electrons heavier are left out."], "structure": {"cell": {"a": 6.394, "c": 5.543}, "sites": [["Ir", "6i", 0.2629, 0, 0.2509], ["Ga", "3f", 0.599, 0, 0], ["Sn", "2d", "1/3", "2/3", 0.5], ["B", "1a", 0, 0, 0], ["B", "1b", 0, 0, 0.5]], "relaxed_in": "r²SCAN", "starting_structure": "a calculated one, made by putting other elements into a structure from the Materials Project or the Crystallography Open Database and relaxing it with the learned potential PET-OMat"}, "values": {"plasma_frequency_eV": 3.78, "rms_fermi_velocity_1e5_m_per_s": 5.79, "resistivity_times_mean_free_path_1e-16_ohm_m2": 21.1, "lowest_plasma_frequency_eV": 3.14, "highest_plasma_frequency_eV": 4.81, "resistivity_times_mean_free_path_along_best_axis_1e-16_ohm_m2": 12.4, "resistivity_times_mean_free_path_along_worst_axis_1e-16_ohm_m2": 32.5}, "ground_state": {"method": "r²SCAN", "program": "dft", "energy_above_hull_meV_per_atom": 0, "magnetic_order": "none"}, "notes_on_the_results": {"notes": ["The plasma frequency is 3.14 eV in the ab plane and 4.81 along c, with a root mean square of 3.78. On their own k-mesh, these sums have 0.25 states per eV and atom at the Fermi level.", "The resistivity times λ is 32.5 × 10⁻¹⁶ Ω m² in the ab plane and 12.4 along c, with a harmonic mean of 21.1."]}, "run_times": {"this_property": ["r²SCAN single point with band energies (13 atoms, 252 k-points, bands at 50 k-points): 28 s on 4 vCPUs (AMD EPYC).", "r²SCAN single point with band energies, 6 runs (13 atoms, 252 k-points): from 20 s (bands at 112 k-points) to 47 s (bands at 624 k-points) on 16 vCPUs (AMD EPYC), summing to 3.4 min.", "BoltzTraP2, band interpolation and Boltzmann transport, 4 runs (13 atoms): from 5 s (4 bands, 50 irreducible k-points) to 8 s (5 bands, 112 irreducible k-points) on 4 vCPUs (AMD EPYC), summing to 26 s.", "Together these used 58 vCPU-minutes."]}}